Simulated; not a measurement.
{"formula": "KInSnCl4", "space_group": "I4mm", "property": "band gap", "method": {"name": "HSE06, without phonons or spin–orbit coupling, but for the values that name the coupling", "program": "dft", "known_error": "In our tests on 31 oxides and halides of Zn, Cd, Ga, In, Ge, Sn or Sb, HSE06's gap was nearly always narrower than the measured one, by 0.55 eV on average."}, "notes": ["The change that spin–orbit coupling makes to the gap is from HSE06 made self-consistent with it.", "If this is a halide perovskite, its gap with the coupling is far too narrow: in our tests by 0.5 eV with germanium, and in static cubic cells by 1.1 to 2.1 with tin and 1.5 with lead.", "Coordinates of k are in the reciprocal axes of the conventional cell."], "values": {"band_gap_eV": 2.14, "gap_type": "direct", "valence_top_at": "zone-boundary point k = (0.5, 0.5, 0)", "conduction_bottom_at": "zone-boundary point k = (0.5, 0.5, 0)", "least_direct_gap_eV": 2.14, "band_gap_with_spin_orbit_eV": 1.95, "least_direct_gap_with_spin_orbit_eV": 1.95}, "structure": {"cell": {"a": 5.457, "c": 15.721}, "sites": [["K", "2a", 0, 0, 0], ["In", "2a", 0, 0, 0.2784], ["Sn", "2a", 0, 0, 0.6346], ["Cl", "2a", 0, 0, 0.4463], ["Cl", "2a", 0, 0, 0.8055], ["Cl", "4b", 0, 0.5, 0.1163]], "relaxed_in": "r²SCAN+rVV10", "starting_structure": "a calculated one from the Alexandria database"}, "ground_state": {"method": "r²SCAN+rVV10", "program": "dft", "energy_above_hull_meV_per_atom": 145, "band_gap_eV": 1.75, "band_gap_with_spin_orbit_eV": 1.56, "magnetic_order": "none"}, "notes_on_the_results": {"notes": ["The valence bands are as high at the zone-boundary point k = (0.5, 0.5, 0.5), to within 0.01 eV."]}, "run_times": {"this_property": ["HSE06 single point with band energies, 2 runs (7 atoms): 18 s (3×3×3 k-mesh, bands at 2 k-points) and 22 s (75 k-points, bands at 4 k-points) on 16 vCPUs (Intel Xeon).", "HSE06+SOC single point with band energies (7 atoms, 3×3×3 k-mesh, bands at 2 k-points): 1.9 min on 16 vCPUs (Intel Xeon).", "Together these used 40 vCPU-minutes."]}}